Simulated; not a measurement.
{"subject": "Diffusion of Bi along the Σ3 (111)[1-10] symmetric tilt boundary of Mo (bcc)", "series": ["Solutes and the host's own atoms diffusing along the Σ3 (111)[1-10] symmetric tilt boundary of Mo (bcc), in which the moving element changes", "Diffusion of Bi along grain boundaries of Mo (bcc), in which the boundary changes", "Diffusion of Bi along the Σ3 (111)[1-10] symmetric tilt boundary of metals, in which the host changes"], "method": "Plane-wave PAW r²SCAN in our DFT code, at a cutoff of 450 eV, with no spin–orbit coupling, zero-point energy, tunnelling or entropy. The periodic cell has 120 sites and one defect, 8.9 Å from its images. Its size is fixed, as are the atoms at its second boundary, 13.9 Å away. The perfect crystal's cell has 128 sites, and meshes that are about as dense. A learned potential proposed the defect's forms and the hops between them, some of several atoms at once, within about 4.5 Å of the boundary. An optimiser of ours then relaxed on r²SCAN's forces the forms that might be lowest, and the forms and saddles of the lowest routes, aiming at 0.03 eV/Å, on 6 k-points and with a Gaussian smearing of 0.25 eV. Those runs had no spin. It passed by those of the host's hops that the potential, corrected by the case's DFT results, put about 0.3 eV or more under their route's top. Hops in which atoms pass from site to site in a ring round the cell were left out. Each relaxed hop was traced from end to end, in steps that move no atom by more than about 1 Å, so a short one may have no points but its ends and its top. No frequencies were calculated. Each energy is a single point on 30 k-points, with a search for lower electronic states, extrapolated from a smearing of 0.15 eV. There the program solves a few k-points and interpolates to the rest, and the search's trials take a coarser mesh. The other methods are such single points on r²SCAN's deciding structures, on 30 k-points, scaled to their own volume of Mo: PBEsol (300 eV, lengths × 0.9932) and RPBE (300 eV, lengths × 1.008). Lengths, charges and moments are r²SCAN's. A route is a chain of hops that carries Bi on without end, at least partly along the named direction, and its migration barrier is its highest point over that defect's lowest form. A guest and its vacancy or extra atom travel together, within about half the cell's width, so routes on which they part are left out. Each activation energy counts from the lowest state in its own cell, so where the boundary binds the mover it can have a higher one than the crystal and still carry more. An activation energy adds the cost of forming that defect from the lowest state of Bi in the same cell, with the host's atoms taken from or given to the perfect crystal.", "known_errors": "In random cases without a gap, a second search, twice as hard and on another potential, changed the easiest direction's value by 0.03 eV on average (2% of the mean value), and by over 0.1 eV in 4 of 32, and the other direction's by 0.02 eV on average (1% of the mean value), and by over 0.1 eV in 3 of 32. In tests, mostly of metals' grain boundaries, a new search in a cell of about twice the area changed the easiest direction's value by 0.15 eV on average (8% of the mean value), and by over 0.1 eV in 7 of 12, and the other direction's by 0.13 eV on average (6% of the mean value), and by over 0.1 eV in 3 of 11. One ordered boundary or interface at 0 K isn't a real one, which is more disordered and has many routes.", "lab_check": "This sort missed its lab check, of activation energies in metals. Differences between guests in one metal were off by 0.41 eV, or 148% of their measured size. Differences between metals' self-diffusion were off by 0.50 eV, or 54% of their measured size. Most guests' measurements are of the triple product, which includes segregation, and were compared with the route's top over the guest in the perfect crystal. The median of three of our higher-energy boundaries stood for a polycrystal. Each was taken in its easiest direction, though a real polycrystal needs the harder ones too.", "clean_boundary": {"method": "r²SCAN", "crystal": "bcc", "sigma": 3, "disorientation_deg": 60.0, "energy_J_m2": 2.026, "excess_volume_A": 0.26, "work_of_separation_J_m2": 4.41, "roomiest_hole_radius_A": 2.1, "roomiest_hole_radius_in_the_bulk_A": 1.76, "repeat_in_coincidence_cells": 1, "found_by": "A search of 2,861 trials on interatomic potentials, ranked by the learned PET-MAD, varied the grains' slide, the boundary's number of atoms and its repeat, at the crystal's composition. r²SCAN relaxed the lowest candidates, and this is the lowest of those that ended soundly, or the simplest that ties with it. Another form lies within 3% of its energy."}, "doubts": ["Some of these results are doubtful; see the notes after them."], "in_the_perfect_crystal": [{"defect": "Bi on a site", "searched": {"PET-MAD": {"starts": 5, "forms": 1}, "r²SCAN": {"forms": 1}}, "forms": [{"form": "A", "Bi": {"neighbours_A": {"Mo": [2.82, 2.82, 2.82, 2.82, 2.82, 2.82, 2.82, 2.82, 3.16, 3.16, 3.16, 3.17, 3.17, 3.17]}, "next_atom_beyond_those_A": 4.48, "Voronoi_volume_A3": 16.9, "from_the_nearest_Mo_site_A": 0.0, "Bader_charge_e": -0.39}, "over_the_lowest_form_eV": {"r²SCAN": 0.0}}], "lowest_form_over_the_lowest_state_of_Bi_here_eV": {"r²SCAN": 0.0, "PBEsol": 0.0, "RPBE": 0.0}}, {"defect": "Bi in place of Mo, with one Mo vacancy", "searched": {"PET-MAD": {"starts": 25, "forms": 6, "paths": 16}, "r²SCAN": {"forms": 2, "paths": 2}}, "forms": [{"form": "A", "Bi": {"neighbours_A": {"Mo": [2.76, 2.76, 2.76, 2.93, 2.93, 2.93, 2.99, 2.99, 2.99, 3.11, 3.38, 3.38, 3.38]}, "next_atom_beyond_those_A": 4.14, "Voronoi_volume_A3": 19.3, "from_the_nearest_Mo_site_A": 0.38, "Bader_charge_e": -0.33}, "emptiest_Mo_site_before_it_was_emptied": {"neighbours_A": {"Mo": [2.73, 2.73, 2.73, 2.73, 2.73, 2.73, 2.73, 2.73, 3.15, 3.15, 3.15, 3.15, 3.15, 3.15]}, "next_atom_beyond_those_A": 4.46, "Voronoi_volume_A3": 15.6}, "nearest_atom_to_that_site_now_A": 2.35, "Bi_to_that_A": 2.35, "over_the_lowest_form_eV": {"r²SCAN": 0.0}}, {"form": "B", "Bi": {"neighbours_A": {"Mo": [2.82, 2.82, 2.82, 2.82, 2.82, 2.83, 2.84, 2.84, 3.14, 3.14, 3.15, 3.15, 3.19, 3.19]}, "next_atom_beyond_those_A": 4.46, "Voronoi_volume_A3": 16.9, "from_the_nearest_Mo_site_A": 0.03, "Bader_charge_e": -0.38}, "emptiest_Mo_site_before_it_was_emptied": {"neighbours_A": {"Mo": [2.73, 2.73, 2.73, 2.73, 2.73, 2.73, 2.73, 2.73, 3.15, 3.15, 3.15, 3.15, 3.15, 3.15]}, "next_atom_beyond_those_A": 4.46, "Voronoi_volume_A3": 15.6}, "nearest_atom_to_that_site_now_A": 2.67, "Bi_to_that_A": 4.42, "over_the_lowest_form_eV": {"r²SCAN": 1.03}}], "lowest_form_over_the_lowest_state_of_Bi_here_eV": {"r²SCAN": 1.96, "PBEsol": 1.92, "RPBE": 1.72}, "main_hops": [{"hop": 1, "between_forms": ["A", "A"], "atoms_that_move_A": [["Bi", 1.96]], "Bi_at_the_top": {"neighbours_A": {"Mo": [2.75, 2.75, 2.75, 2.75, 2.75, 2.75]}, "next_atom_beyond_those_A": 3.43, "Voronoi_volume_A3": 20.7, "Bader_charge_e": -0.2}, "top_over_its_two_ends_eV": {"r²SCAN": [0.41, 0.41]}, "top_over_the_lowest_form_eV": {"r²SCAN": 0.41}}, {"hop": 2, "between_forms": ["A", "B"], "atoms_that_move_A": [["Mo", 2.67]], "Mo_at_the_top": {"neighbours_A": {"Mo": [2.6, 2.7, 2.7, 2.7, 2.7, 2.84, 3.14, 3.14], "Bi": [3.06]}, "next_atom_beyond_those_A": 3.6, "Voronoi_volume_A3": 19.2, "Bader_charge_e": 0.1}, "top_over_its_two_ends_eV": {"r²SCAN": [2.01, 0.97]}, "top_over_the_lowest_form_eV": {"r²SCAN": 2.01}}], "lowest_route_in_any_direction": {"hops_in_a_repeat": 7, "repeat_A": 2.74, "highest_hop": 2, "migration_barrier_eV": {"r²SCAN": 2.01, "PBEsol": 1.89, "RPBE": 1.82}}}, {"defect": "Bi as an interstitial, or on a site beside an interstitial Mo atom", "not_calculated": "The learned potential put this defect's forms, and any routes that it found, over 1 eV above another's."}], "at_the_boundary": [{"defect": "Bi on a site", "searched": {"PET-MAD": {"starts": 25, "forms": 9}, "r²SCAN": {"forms": 1}}, "forms": [{"form": "A", "Bi": {"height_A": 0.01, "neighbours_A": {"Mo": [2.87, 2.87, 2.91, 2.92, 2.92, 2.93, 2.97, 2.98, 3.18, 3.2, 3.26, 3.28, 3.34, 3.35]}, "next_atom_beyond_those_A": 4.45, "Voronoi_volume_A3": 19.5, "from_the_nearest_Mo_site_A": 0.0, "Bader_charge_e": -0.31}, "over_the_lowest_form_eV": {"r²SCAN": 0.0}}], "lowest_form_over_the_lowest_state_of_Bi_here_eV": {"r²SCAN": 0.0, "PBEsol": 0.0, "RPBE": 0.0}}, {"defect": "Bi in place of Mo, with one Mo vacancy", "searched": {"PET-MAD": {"starts": 261, "forms": 263, "paths": 367}, "r²SCAN": {"forms": 24, "paths": 6, "further_tops_looked_at": 1}}, "forms": [{"form": "A", "Bi": {"height_A": 1.42, "neighbours_A": {"Mo": [2.84, 2.85, 2.85, 2.88, 2.89, 2.9, 3.11, 3.13, 3.24, 3.25, 3.42, 3.52]}, "next_atom_beyond_those_A": 3.68, "Voronoi_volume_A3": 20.3, "from_the_nearest_Mo_site_A": 0.59, "Bader_charge_e": -0.26}, "emptiest_Mo_site_before_it_was_emptied": {"height_A": 1.21, "neighbours_A": {"Mo": [2.44, 2.57, 2.66, 2.67, 2.67, 2.73, 2.87, 2.95, 3.05, 3.05, 3.05]}, "next_atom_beyond_those_A": 3.91, "Voronoi_volume_A3": 15.4}, "nearest_atom_to_that_site_now_A": 2.23, "Bi_to_that_A": 2.26, "host_atoms_well_off_their_sites": 3, "over_the_lowest_form_eV": {"r²SCAN": 0.0}}, {"form": "B", "Bi": {"height_A": 1.38, "neighbours_A": {"Mo": [2.82, 2.83, 2.86, 2.87, 2.9, 2.92, 3.07, 3.14, 3.31, 3.32, 3.36, 3.46]}, "next_atom_beyond_those_A": 3.73, "Voronoi_volume_A3": 20.3, "from_the_nearest_Mo_site_A": 0.75, "Bader_charge_e": -0.26}, "emptiest_Mo_site_before_it_was_emptied": {"height_A": 1.21, "neighbours_A": {"Mo": [2.44, 2.57, 2.66, 2.67, 2.67, 2.73, 2.87, 2.95, 3.05, 3.05, 3.05]}, "next_atom_beyond_those_A": 3.91, "Voronoi_volume_A3": 15.4}, "nearest_atom_to_that_site_now_A": 2.08, "Bi_to_that_A": 2.08, "host_atoms_well_off_their_sites": 3, "over_the_lowest_form_eV": {"r²SCAN": 0.07}}, {"form": "C", "Bi": {"height_A": 1.39, "neighbours_A": {"Mo": [2.83, 2.85, 2.86, 2.86, 2.87, 2.89, 3.02, 3.12, 3.31, 3.37, 3.41, 3.45]}, "next_atom_beyond_those_A": 3.72, "Voronoi_volume_A3": 20.2, "from_the_nearest_Mo_site_A": 0.68, "Bader_charge_e": -0.28}, "emptiest_Mo_site_before_it_was_emptied": {"height_A": 1.21, "neighbours_A": {"Mo": [2.44, 2.57, 2.66, 2.67, 2.67, 2.73, 2.87, 2.95, 3.05, 3.05, 3.05]}, "next_atom_beyond_those_A": 3.91, "Voronoi_volume_A3": 15.4}, "nearest_atom_to_that_site_now_A": 2.09, "Bi_to_that_A": 2.14, "over_the_lowest_form_eV": {"r²SCAN": 0.29}}, {"form": "D", "Bi": {"height_A": 1.39, "neighbours_A": {"Mo": [2.62, 2.64, 2.83, 2.89, 2.94, 2.98, 3.0, 3.06, 3.07, 3.07, 3.13]}, "next_atom_beyond_those_A": 4.08, "Voronoi_volume_A3": 18.4, "from_the_nearest_Mo_site_A": 0.2, "Bader_charge_e": -0.52}, "emptiest_Mo_site_before_it_was_emptied": {"height_A": 1.21, "neighbours_A": {"Mo": [2.44, 2.57, 2.66, 2.67, 2.67, 2.73, 2.87, 2.95, 3.05, 3.05, 3.05]}, "next_atom_beyond_those_A": 3.91, "Voronoi_volume_A3": 15.4}, "nearest_atom_to_that_site_now_A": 1.61, "Bi_to_that_A": 4.41, "host_atoms_well_off_their_sites": 3, "over_the_lowest_form_eV": {"r²SCAN": 1.03}}, {"form": "E", "Bi": {"height_A": 1.4, "neighbours_A": {"Mo": [2.62, 2.64, 2.84, 2.85, 2.93, 2.98, 3.04, 3.07, 3.07, 3.08, 3.15]}, "next_atom_beyond_those_A": 4.0, "Voronoi_volume_A3": 18.4, "from_the_nearest_Mo_site_A": 0.35, "Bader_charge_e": -0.51}, "emptiest_Mo_site_before_it_was_emptied": {"height_A": 1.21, "neighbours_A": {"Mo": [2.44, 2.57, 2.66, 2.67, 2.67, 2.73, 2.87, 2.95, 3.05, 3.05, 3.05]}, "next_atom_beyond_those_A": 3.91, "Voronoi_volume_A3": 15.4}, "nearest_atom_to_that_site_now_A": 1.59, "Bi_to_that_A": 4.32, "host_atoms_well_off_their_sites": 4, "over_the_lowest_form_eV": {"r²SCAN": 1.08}}], "lowest_form_over_the_lowest_state_of_Bi_here_eV": {"r²SCAN": 0.74, "PBEsol": 0.56, "RPBE": 0.58}, "main_hops": [{"hop": 1, "between_forms": ["E", "C"], "atoms_that_move_A": [["Bi", 1.88], ["Mo", 1.64], ["Mo", 0.91], ["Mo", 0.9], ["Mo", 0.82]], "Bi_at_the_top": {"height_A": 1.41, "neighbours_A": {"Mo": [2.67, 2.67, 2.77, 2.78, 2.81, 2.88, 2.89, 3.17, 3.28]}, "next_atom_beyond_those_A": 3.51, "Voronoi_volume_A3": 18.8, "Bader_charge_e": -0.45}, "top": "A saddle that converged only to 0.21 eV/Å.", "top_over_its_two_ends_eV": {"r²SCAN": [0.16, 0.96]}, "top_over_the_lowest_form_eV": {"r²SCAN": 1.24}}, {"hop": 2, "between_forms": ["E", "D"], "atoms_that_move_A": [["Mo", 2.03], ["Mo", 2.01], ["Mo", 1.45], ["Mo", 0.9], ["Mo", 0.86]], "Mo_at_the_top": {"height_A": 1.37, "neighbours_A": {"Mo": [2.55, 2.61, 2.64, 2.65, 2.68, 2.73, 2.83, 3.08, 3.15, 3.17]}, "next_atom_beyond_those_A": 3.4, "Voronoi_volume_A3": 16.4, "Bader_charge_e": 0.02}, "top_over_its_two_ends_eV": {"r²SCAN": [0.46, 0.51]}, "top_over_the_lowest_form_eV": {"r²SCAN": 1.54}}], "lowest_route_along_[1-10]": {"hops_in_a_repeat": 8, "repeat_A": {"[1-10]": 2.23, "[11-2]": 3.86}, "highest_hop": 2, "migration_barrier_eV": {"r²SCAN": 1.54, "PBEsol": 1.53, "RPBE": 1.48}}, "lowest_route_along_[11-2]": {"hops_in_a_repeat": 8, "repeat_A": {"[1-10]": 2.23, "[11-2]": 3.86}, "highest_hop": 2, "migration_barrier_eV": {"r²SCAN": 1.54, "PBEsol": 1.53, "RPBE": 1.48}}}, {"defect": "Bi as an interstitial, or on a site beside an interstitial Mo atom", "searched": {"PET-MAD": {"starts": 208, "forms": 54, "paths": 569}, "r²SCAN": {"forms": 4, "paths": 2, "further_tops_looked_at": 2}}, "forms": [{"form": "A", "Bi": {"height_A": 0.0, "neighbours_A": {"Mo": [2.75, 2.77, 2.78, 2.96, 2.97, 2.99, 3.0, 3.07, 3.09, 3.14, 3.15, 3.28, 3.29]}, "next_atom_beyond_those_A": 3.67, "Voronoi_volume_A3": 19.0, "from_the_nearest_Mo_site_A": 0.22, "Bader_charge_e": -0.3}, "Mo_atom_farthest_off_a_site": {"height_A": 0.0, "neighbours_A": {"Mo": [2.35, 2.35, 2.62, 2.63, 2.84, 2.84, 2.92, 2.93, 2.96, 2.96], "Bi": [2.75]}, "next_atom_beyond_those_A": 3.89, "Voronoi_volume_A3": 14.3, "from_the_nearest_Mo_site_A": 1.91}, "Bi_to_that_A": 2.75, "host_atoms_well_off_their_sites": 1, "over_the_lowest_form_eV": {"r²SCAN": 0.0}}, {"form": "B", "Bi": {"height_A": 0.01, "neighbours_A": {"Mo": [2.75, 2.76, 2.8, 2.96, 2.99, 3.01, 3.01, 3.03, 3.1, 3.15, 3.18, 3.25, 3.26]}, "next_atom_beyond_those_A": 3.62, "Voronoi_volume_A3": 19.0, "from_the_nearest_Mo_site_A": 0.23, "Bader_charge_e": -0.3}, "Mo_atom_farthest_off_a_site": {"height_A": 0.0, "neighbours_A": {"Mo": [2.34, 2.35, 2.62, 2.63, 2.86, 2.88, 2.9, 2.91, 2.96, 2.96], "Bi": [2.75]}, "next_atom_beyond_those_A": 3.89, "Voronoi_volume_A3": 14.3, "from_the_nearest_Mo_site_A": 1.91}, "Bi_to_that_A": 2.75, "host_atoms_well_off_their_sites": 1, "over_the_lowest_form_eV": {"r²SCAN": 0.02}}, {"form": "C", "Bi": {"height_A": 0.02, "neighbours_A": {"Mo": [2.75, 2.75, 2.8, 2.97, 2.98, 3.01, 3.01, 3.03, 3.08, 3.17, 3.2, 3.23, 3.25]}, "next_atom_beyond_those_A": 3.61, "Voronoi_volume_A3": 19.0, "from_the_nearest_Mo_site_A": 0.23, "Bader_charge_e": -0.3}, "Mo_atom_farthest_off_a_site": {"height_A": 0.01, "neighbours_A": {"Mo": [2.34, 2.35, 2.63, 2.63, 2.86, 2.89, 2.89, 2.9, 2.95, 2.97], "Bi": [2.75]}, "next_atom_beyond_those_A": 3.88, "Voronoi_volume_A3": 14.3, "from_the_nearest_Mo_site_A": 1.91}, "Bi_to_that_A": 2.75, "host_atoms_well_off_their_sites": 1, "over_the_lowest_form_eV": {"r²SCAN": 0.03}}, {"form": "D", "Bi": {"height_A": 0.01, "neighbours_A": {"Mo": [2.52, 2.52, 2.82, 2.82, 2.82, 2.86, 2.86, 2.89, 2.9, 2.95, 2.95]}, "next_atom_beyond_those_A": 3.89, "Voronoi_volume_A3": 15.9, "from_the_nearest_Mo_site_A": 1.92, "Bader_charge_e": -0.47}, "over_the_lowest_form_eV": {"r²SCAN": 1.54}}], "lowest_form_over_the_lowest_state_of_Bi_here_eV": {"r²SCAN": 1.33, "PBEsol": 1.29, "RPBE": 1.25}, "main_hops": [{"hop": 1, "between_forms": ["B", "D"], "atoms_that_move_A": [["Bi", 2.46], ["Mo", 2.4]], "Bi_at_the_top": {"height_A": 0.05, "neighbours_A": {"Mo": [2.59, 2.6, 2.68, 2.68, 2.68, 2.75, 2.83]}, "next_atom_beyond_those_A": 3.17, "Voronoi_volume_A3": 17.3, "Bader_charge_e": -0.42}, "top_over_its_two_ends_eV": {"r²SCAN": [2.08, 0.56]}, "top_over_the_lowest_form_eV": {"r²SCAN": 2.1}}, {"hop": 2, "between_forms": ["C", "D"], "atoms_that_move_A": [["Bi", 2.46], ["Mo", 2.39]], "Bi_at_the_top": {"height_A": 0.05, "neighbours_A": {"Mo": [2.59, 2.59, 2.67, 2.69, 2.69, 2.75, 2.83]}, "next_atom_beyond_those_A": 3.15, "Voronoi_volume_A3": 17.2, "Bader_charge_e": -0.42}, "top_over_its_two_ends_eV": {"r²SCAN": [2.08, 0.56]}, "top_over_the_lowest_form_eV": {"r²SCAN": 2.1}}], "lowest_route_along_[1-10]": {"hops_in_a_repeat": 6, "repeat_A": {"[1-10]": 2.23, "[11-2]": 3.86}, "highest_hop": 2, "migration_barrier_eV": {"r²SCAN": 2.1, "PBEsol": 2.14, "RPBE": 1.98}}, "lowest_route_along_[11-2]": {"hops_in_a_repeat": 6, "repeat_A": {"[1-10]": 2.23, "[11-2]": 3.86}, "highest_hop": 2, "migration_barrier_eV": {"r²SCAN": 2.1, "PBEsol": 2.14, "RPBE": 1.98}}}], "result": {"in the perfect crystal": {"carried_in_r²SCAN_by": "Bi in place of Mo, with one Mo vacancy", "activation_energy_eV": {"r²SCAN": 3.96, "PBEsol": 3.81, "RPBE": 3.53}}, "along [1-10]": {"carried_in_r²SCAN_by": "Bi in place of Mo, with one Mo vacancy", "activation_energy_eV": {"r²SCAN": 2.28, "PBEsol": 2.08, "RPBE": 2.07}}, "along [11-2]": {"carried_in_r²SCAN_by": "Bi in place of Mo, with one Mo vacancy", "activation_energy_eV": {"r²SCAN": 2.28, "PBEsol": 2.08, "RPBE": 2.07}}, "segregation_energy_eV_negative_if_bound": {"r²SCAN": -1.76, "PBEsol": -1.58, "RPBE": -1.63}, "easiest_top_over_the_lowest_state_in_the_perfect_crystal_eV": {"r²SCAN": 0.53, "PBEsol": 0.51, "RPBE": 0.43}, "easiest_direction_less_the_perfect_crystal_eV": {"r²SCAN": -1.68, "PBEsol": -1.73, "RPBE": -1.47}, "agreement": "The methods agree on the sign. In r²SCAN, PBEsol and RPBE the activation energy is lower along the boundary. They span 0.26 eV, or 15% of the largest.", "with_the_segregation_energy_counted": {"about": "That difference plus the segregation energy is the change in the activation energy of the flux of Bi, while it's dilute and in equilibrium with the perfect crystal. A strongly bound one soon fills its sites, and then gains less.", "easiest_direction_less_the_perfect_crystal_eV": {"r²SCAN": -3.44, "PBEsol": -3.3, "RPBE": -3.1}, "agreement": "The methods agree on the sign. In r²SCAN, PBEsol and RPBE that flux has a lower activation energy along the boundary. They span 0.34 eV, or 10% of the largest."}, "second_code": "On the same structures and the relaxations' k-points, r²SCAN gives the easiest route a migration barrier of 1.54 eV in our DFT code and 1.53 eV in VASP, 0% apart.", "log10_rates": {"about": "The common logarithm of (kT/h) exp(−E/kT), per second, with that activation energy as E. The prefactor is assumed, and entropies and correlation are left out, so it may be off by a few powers of ten.", "at_100_C": {"easiest direction": {"r²SCAN": -17.9, "PBEsol": -15.2, "RPBE": -15.1, "spread": 2.8}, "perfect crystal": {"r²SCAN": -40.6, "PBEsol": -38.6, "RPBE": -34.8, "spread": 5.8}}, "at_400_C": {"easiest direction": {"r²SCAN": -3.9, "PBEsol": -2.4, "RPBE": -2.4, "spread": 1.5}, "perfect crystal": {"r²SCAN": -16.5, "PBEsol": -15.4, "RPBE": -13.3, "spread": 3.2}}}}, "structures": {"of": "Bi in place of Mo, with one Mo vacancy, at the boundary, relaxed in r²SCAN", "cell_A": [[8.9117, 0.0, 0.0], [4.4559, 7.7178, 0.0], [0.0, 0.0, 27.8113]], "boundary_at_z_A": 13.91, "symbols": "Mo Mo Mo Mo Mo Mo Mo Mo Mo Mo Mo Mo Mo Mo Mo Mo Mo Mo Mo Mo Mo Mo Mo Mo Mo Mo Mo Mo Mo Mo Mo Mo Mo Mo Mo Mo Mo Mo Mo Mo Mo Mo Mo Mo Mo Mo Mo Mo Mo Mo Mo Mo Mo Mo Mo Mo Mo Mo Mo Mo Mo Mo Mo Mo Mo Mo Mo Mo Mo Mo Mo Mo Mo Mo Mo Mo Mo Mo Mo Mo Mo Mo Mo Mo Mo Mo Mo Mo Mo Mo Mo Mo Mo Mo Mo Mo Mo Mo Mo Mo Mo Mo Mo Mo Mo Mo Mo Mo Mo Mo Mo Mo Mo Mo Mo Mo Mo Mo Bi", "lowest_form_A": [[3.34, 1.93, 0.01], [1.06, 0.78, 1.22], [5.52, 3.34, 1.92], [5.62, 3.09, 25.91], [1.17, 0.51, 26.6], [5.57, 5.79, 0.01], [3.29, 4.64, 1.22], [7.74, 7.2, 1.92], [7.85, 6.95, 25.91], [3.4, 4.37, 26.6], [7.8, 1.93, 0.01], [5.51, 0.78, 1.22], [9.97, 3.34, 1.92], [10.08, 3.09, 25.91], [5.63, 0.51, 26.6], [10.03, 5.79, 0.01], [7.74, 4.64, 1.22], [12.2, 7.2, 1.92], [12.31, 6.95, 25.91], [7.85, 4.37, 26.6], [3.29, 2.07, 2.86], [1.06, 0.77, 3.79], [5.52, 3.35, 4.7], [3.3, 2.07, 5.61], [1.07, 0.77, 6.52], [5.52, 3.35, 7.49], [3.32, 2.08, 8.35], [1.07, 0.76, 9.2], [5.54, 3.35, 10.33], [3.23, 1.98, 11.07], [1.14, 0.56, 13.09], [3.33, 1.84, 14.03], [5.6, 3.08, 14.91], [1.15, 0.51, 15.82], [3.37, 1.8, 16.74], [5.61, 3.09, 17.65], [1.16, 0.51, 18.57], [3.39, 1.8, 19.47], [5.62, 3.08, 20.39], [1.16, 0.51, 21.3], [3.39, 1.8, 22.22], [5.62, 3.08, 23.13], [1.16, 0.52, 24.03], [3.4, 1.79, 24.96], [5.52, 5.92, 2.87], [3.29, 4.63, 3.79], [7.75, 7.21, 4.69], [5.52, 5.91, 5.61], [3.3, 4.64, 6.53], [7.75, 7.2, 7.4], [5.52, 5.88, 8.39], [3.32, 4.62, 9.32], [5.56, 5.85, 11.15], [3.48, 4.36, 12.98], [7.74, 7.22, 9.99], [5.6, 5.62, 13.96], [7.84, 6.93, 14.96], [3.4, 4.38, 15.83], [5.61, 5.65, 16.72], [7.83, 6.95, 17.67], [3.39, 4.37, 18.57], [5.61, 5.66, 19.48], [7.85, 6.95, 20.39], [3.39, 4.37, 21.3], [5.62, 5.66, 22.22], [7.85, 6.94, 23.14], [3.39, 4.38, 24.02], [5.62, 5.65, 24.96], [7.74, 2.06, 2.86], [5.52, 0.77, 3.79], [9.97, 3.35, 4.69], [7.74, 2.07, 5.61], [5.52, 0.78, 6.54], [9.98, 3.35, 7.41], [7.73, 2.08, 8.35], [5.53, 0.78, 9.25], [9.98, 3.35, 9.98], [7.89, 1.99, 11.05], [7.83, 6.96, 12.44], [10.06, 3.19, 12.41], [7.87, 1.85, 14.02], [10.06, 3.14, 14.95], [5.61, 0.51, 15.85], [7.85, 1.8, 16.73], [10.07, 3.09, 17.66], [5.61, 0.52, 18.54], [7.84, 1.8, 19.47], [10.07, 3.09, 20.39], [5.62, 0.51, 21.31], [7.85, 1.8, 22.22], [10.08, 3.08, 23.14], [5.62, 0.52, 24.02], [7.85, 1.79, 24.96], [9.97, 5.92, 2.86], [7.75, 4.63, 3.79], [12.2, 7.21, 4.69], [9.98, 5.92, 5.6], [7.74, 4.64, 6.53], [12.21, 7.2, 7.4], [9.98, 5.92, 8.35], [7.74, 4.63, 9.31], [12.22, 7.22, 9.98], [10.02, 5.84, 11.21], [7.72, 4.36, 12.96], [12.27, 6.96, 12.43], [10.06, 5.66, 14.04], [12.28, 6.93, 14.96], [7.82, 4.38, 15.83], [10.06, 5.66, 16.75], [12.3, 6.95, 17.67], [7.83, 4.37, 18.57], [10.07, 5.66, 19.48], [12.29, 6.95, 20.39], [7.84, 4.37, 21.3], [10.07, 5.65, 22.22], [12.31, 6.94, 23.14], [7.85, 4.38, 24.03], [10.08, 5.65, 24.96], [5.59, 1.1, 12.48]], "top_of_the_easiest_route_A": [[3.34, 1.93, 0.01], [1.06, 0.78, 1.22], [5.52, 3.34, 1.92], [5.62, 3.09, 25.91], [1.17, 0.51, 26.6], [5.57, 5.79, 0.01], [3.29, 4.64, 1.22], [7.74, 7.2, 1.92], [7.85, 6.95, 25.91], [3.4, 4.37, 26.6], [7.8, 1.93, 0.01], [5.51, 0.78, 1.22], [9.97, 3.34, 1.92], [10.08, 3.09, 25.91], [5.63, 0.51, 26.6], [10.03, 5.79, 0.01], [7.74, 4.64, 1.22], [12.2, 7.2, 1.92], [12.31, 6.95, 25.91], [7.85, 4.37, 26.6], [3.28, 2.06, 2.87], [1.06, 0.76, 3.8], [5.52, 3.33, 4.69], [3.28, 2.04, 5.62], [1.06, 0.75, 6.56], [5.52, 3.32, 7.37], [3.26, 2.02, 8.37], [1.07, 0.72, 9.43], [5.53, 3.3, 9.9], [3.4, 2.02, 11.09], [3.46, 1.93, 13.98], [5.64, 3.12, 15.16], [1.15, 0.58, 15.61], [3.36, 1.84, 16.72], [5.62, 3.13, 17.71], [1.16, 0.55, 18.53], [3.39, 1.83, 19.46], [5.62, 3.11, 20.39], [1.17, 0.54, 21.29], [3.39, 1.81, 22.21], [5.62, 3.1, 23.12], [1.17, 0.53, 24.02], [3.4, 1.8, 24.96], [5.51, 5.92, 2.87], [3.29, 4.62, 3.8], [7.74, 7.19, 4.71], [5.52, 5.9, 5.62], [3.29, 4.61, 6.53], [7.74, 7.18, 7.45], [5.51, 5.92, 8.37], [3.27, 4.6, 9.28], [7.79, 7.14, 10.12], [5.55, 5.74, 11.12], [2.98, 4.72, 12.49], [7.47, 7.26, 12.58], [5.61, 5.64, 14.01], [7.88, 6.97, 15.0], [3.37, 4.43, 15.78], [5.61, 5.73, 16.72], [7.83, 7.0, 17.64], [3.39, 4.41, 18.56], [5.62, 5.7, 19.45], [7.85, 6.97, 20.37], [3.39, 4.4, 21.29], [5.62, 5.68, 22.21], [7.85, 6.96, 23.13], [3.4, 4.39, 24.02], [5.62, 5.66, 24.96], [7.74, 2.06, 2.87], [5.52, 0.75, 3.8], [9.97, 3.33, 4.71], [7.75, 2.04, 5.62], [5.52, 0.75, 6.53], [9.98, 3.3, 7.46], [7.78, 2.0, 8.37], [5.53, 0.72, 9.25], [9.97, 3.36, 10.2], [7.76, 1.99, 11.09], [5.73, 0.31, 12.65], [10.17, 2.07, 12.52], [7.82, 1.89, 13.95], [10.07, 3.21, 14.89], [5.63, 0.56, 15.83], [7.88, 1.83, 16.72], [10.08, 3.11, 17.62], [5.62, 0.55, 18.56], [7.85, 1.83, 19.45], [10.08, 3.11, 20.37], [5.62, 0.53, 21.29], [7.86, 1.81, 22.21], [10.08, 3.09, 23.12], [5.62, 0.53, 24.02], [7.85, 1.8, 24.96], [9.97, 5.92, 2.87], [7.75, 4.62, 3.8], [12.2, 7.19, 4.71], [9.97, 5.9, 5.62], [7.74, 4.61, 6.53], [12.22, 7.18, 7.46], [9.98, 5.88, 8.34], [7.76, 4.59, 9.25], [12.14, 7.13, 10.2], [9.94, 5.87, 11.16], [8.18, 4.53, 12.59], [13.32, 7.52, 12.53], [10.01, 5.77, 13.94], [12.25, 6.97, 14.9], [7.86, 4.42, 15.83], [10.08, 5.7, 16.75], [12.32, 6.99, 17.62], [7.85, 4.41, 18.56], [10.08, 5.69, 19.45], [12.3, 6.97, 20.37], [7.85, 4.4, 21.29], [10.08, 5.67, 22.22], [12.31, 6.96, 23.12], [7.85, 4.39, 24.02], [10.08, 5.66, 24.95], [5.58, 3.21, 12.53]]}, "notes_on_the_results": {"doubts": ["For Bi in place of Mo, with one Mo vacancy, at the boundary: its highest hop along [1-10] moves 5 atoms at once, by 7.2 Å in all, in a cell only 8.9 Å wide, so its barrier may depend on that width.", "For Bi in place of Mo, with one Mo vacancy, at the boundary: its highest hop along [11-2] moves 5 atoms at once, by 7.2 Å in all, in a cell only 8.9 Å wide, so its barrier may depend on that width."]}, "run_times": ["search for forms and paths on the learned potential PET-MAD, 21 runs (119 to 129 atoms): 2 to 2,864 s each on 8 vCPUs (AMD EPYC, AMD EPYC 9755, Intel Xeon).", "search for forms and paths on the learned potential PET-MAD, 3 runs (119 to 121 atoms): 20 to 1,700 s each on 16 vCPUs (AMD EPYC, AMD EPYC 9755).", "force constants on the learned potential PET-MAD, from which DFT's optimiser starts, 15 runs (119 to 121 atoms): 34 to 238 s each on 8 vCPUs (AMD EPYC, AMD EPYC 9755, Intel Xeon).", "r²SCAN relaxations of forms, paths and saddles in our DFT code, 17 runs (119 to 121 atoms): 12 to 167 s each on one H100.", "r²SCAN single point, with a search for lower electronic states, in our DFT code, 19 runs (119 to 128 atoms): 31 to 84 s each on one H100.", "PBEsol stresses of the perfect crystal, for its lattice, in our DFT code (1 atoms): 5 s on 16 vCPUs (AMD EPYC).", "PBEsol single point, with a search for lower electronic states, in our DFT code, 10 runs (119 to 128 atoms): 19 to 23 s each on one H100.", "RPBE stresses of the perfect crystal, for its lattice, in our DFT code (1 atoms): 4 s on 16 vCPUs (AMD EPYC).", "RPBE single point, with a search for lower electronic states, in our DFT code, 10 runs (119 to 128 atoms): 16 to 31 s each on one H100.", "r²SCAN single point, with a search for lower electronic states, in our DFT code, 2 runs (120 to 128 atoms): 265 to 537 s each on 16 vCPUs (AMD EPYC).", "PBEsol single point, with a search for lower electronic states, in our DFT code, 2 runs (120 to 128 atoms): 143 to 201 s each on 16 vCPUs (AMD EPYC).", "RPBE single point, with a search for lower electronic states, in our DFT code, 2 runs (120 to 128 atoms): 108 to 193 s each on 16 vCPUs (AMD EPYC).", "r²SCAN relaxations of forms, paths and saddles in our DFT code, 5 runs (127 to 128 atoms): 481 to 853 s each on 8 vCPUs (AMD EPYC 9755)."]}